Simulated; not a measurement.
{"defect": "N in place of O", "place": "6.5 Å into the amorphous InGaZn₄O₇ from interface 2, amorphous InGaZn₄O₇ over amorphous HfO₂", "stack": "amorphous HfO₂ on amorphous InGaZn₄O₇", "series": ["N on the O site in a stack of amorphous HfO₂ on amorphous InGaZn₄O₇, by its depth at interface 2, amorphous InGaZn₄O₇ over amorphous HfO₂"], "model": "The clean cell has 263 atoms and is 11.0 × 11.0 Å in the plane. It repeats 14 Å of amorphous InGaZn₄O₇ and 12 Å of amorphous HfO₂, with no vacuum. The periodic stack has 14 Å of amorphous InGaZn₄O₇ and 12 Å of amorphous HfO₂, with two abrupt interfaces and no hydrogen. Both glasses were melted and quenched together, with walls to keep their cations from mixing, on the learned potential NEP89, and then annealed on the learned potential PET-MAD, while a restraint kept the layers from polarising along the normal. This one was chosen from 10 that r²SCAN relaxed, by their energies, gaps, built-in fields and odd coordinations. r²SCAN aged it by keeping whichever of 560 local disturbances lowered it, and relaxed its atoms and its period at a fixed area. It is one model of many possible local structures.", "method": "Plane-wave PAW DFT in our DFT code, with waves that fade out about a cutoff of 510 eV and end at 561, the one k-point (¼, ¼, ¼) and 0.01 eV of Gaussian smearing. The meta-GGA r²SCAN and the screened hybrid HSE06 each relaxed all the atoms, at a fixed lattice. The learned potential PET-MAD, which knows no charge, relaxed 50 starts near this site and proposed 15 forms. Rough neutral single points, and then the relaxed states' orbitals, suggested which charges could be stable with the Fermi level between about -0.2 and 2.7 eV on HSE06's scale below. No charge past ±4 was tried, nor past ±2 in a cell that differs from the clean one only by an O atom or an added H. This case is an exception, as its search went on to +5. r²SCAN relaxed the likeliest forms, and some that were built by rule, with the charge +5, +4, +3, +2, +1, 0 or −1. In each charge that it held, it also relaxed any new form among the lowest two that another learned potential found from those forms and 32 or more distortions. That search had two rounds, whose starts and forms are counted together, repeats included. The second had more and other distortions, and handed up to twice as many forms to r²SCAN. In the end, in the model of the images, one Gaussian and its dipole were replaced, unless that gave a lower energy, by three Gaussian charges of either sign, at the defect's centre and 4 Å above and below it, which add up to its own and are fitted to the far atoms' potential. The forms were then ranked again. HSE06 relaxed the lowest of them and further starts, with the charge +5, +4, +3, +2, +1, 0 or −1. Each charge's lowest state was then solved again, in every functional, with a free spin and a search for lower electronic states. A charge counts only if it stays at the defect. Its periodic images are removed by this study's own solution of Komsa and Pasquarello's model, with a Gaussian charge and a fitted dipole between layers of calculated permittivity, lined up at the far atoms. As a check, HSE06 relaxed each state again in a cell of twice the area, without that search. A layer's band edges are calculated apart, in the same functional on a k-mesh, and lined up by the potential at its inner atoms. They are the bulk material's, and lack a thin layer's confinement, though a monolayer's are those of the lone sheet. A crystal's have r²SCAN's shift from spin–orbit coupling, which nothing else has, and a glass's lie in the tails of its bands. No energy has vibrations or temperature.", "known_errors": "Against 10 measured levels of dangling bonds at Si and SiC under SiO₂, HSE06 was 0.58 eV off on average (28% of the gap). That failed our check, as it did no better between like cases than predicting no change. On Si its +1/0 levels were on average 0.31 eV too low (28%), and its 0/−1 levels 0.13 eV too high (12%). On SiC those of a C adatom over a second-layer C, which may not be the measured centre, were 2.01 eV too high (62%). Against 46 measured levels of main-group defects in bulk crystals, placed in the middle of such stacks' channels, HSE06 gave a value for 43, and was 0.13 eV off on average (7% of the gap). That missed our marks, but beat predicting no change between like cases. Against 24 measured levels of transition metals placed likewise, HSE06 was 0.18 eV off on average (13% of the gap). That passed our check. Against 9 measured levels in insulators, which are less surely assigned, HSE06 gave a value for 7, and was 0.54 eV off on average (8% of the insulator's calculated gap), mostly too low. That missed our marks, but beat predicting no change between like cases. Against 36 measured valence offsets at insulators, HSE06 was 0.73 eV off on average (36% of their size), mostly too low. That missed our marks, but beat predicting no change between like cases. HSE06's isotropic hyperfine couplings were a median of 22% from 9 measured ones. That missed our marks, but beat predicting no change between like cases. A 4×4 k-mesh moved r²SCAN's formation energies of seven defects by up to 0.03 eV (about 1%) in a stack on Si that is 12 Å wide, and a Si vacancy's by 0.18 eV (about 5%) in one of 11 Å. The search for forms had one round unless the method says two, and it can miss a lower one, above all in a glass. After one round, a harder search put some charge over 0.1 eV lower in r²SCAN in 18 of 70 random defects, by 0.55 eV on average (19% of those formation energies) and up to 1.3. After two, a third round did so in 8 of 50 others, by 0.47 eV on average (23% of those formation energies) and up to 1.0. A state with fewer than two unpaired electrons had our DFT code's light search for lower electronic states, and its standard one lowered none of 180 such states. In 139 defects, VASP's r²SCAN levels on the same structures differed by 0.02 eV on average (0.8% of the first layer's HSE06 gap).", "notes": ["In HSE06 these atoms have left their sites in the clean stack, by up to 3.2 Å: in charge +5, N264, Zn49, O100, O117 and O137; in charge +4 and +3, Zn49, O100, O117 and O137; in charge +2 and +1, Zn49, O100 and O137. The energies and levels of such a charge include that rearrangement.", "In charge +4 the atoms ended in different forms in HSE06 and r²SCAN, so part of their difference is one of structure.", "In HSE06's charge +5, +4, +3, +2 and +1 the stack has rebonded well beyond the defect, and an atom over 5 Å away has moved by over 1 Å. Its energy and levels include that rearrangement.", "In HSE06's charge +5, +4, +3, +2 and +1 the atoms that have moved or rebonded reach nearly or right across the cell, so that form may need its own periodic images. ", "In HSE06 the far atoms' potential fits the model of charge +5, +4 and +3 poorly, so its correction is less sure.", "A level within about 1 eV of an edge of amorphous InGaZn₄O₇ may be that of a carrier which the glass traps by itself, beside the defect."], "conventions": "Edges, levels and orbitals count from each functional's own valence edge of amorphous InGaZn₄O₇, where that layer comes nearest to the defect. A formation energy has the Fermi level there, and exchanges atoms with N₂ molecules and O₂ molecules. Atoms keep their numbers in the clean stack. The near atoms' places count from the defect's centre, with z across the layers. Each is at its periodic image nearest that, so a bond may cross the cell's edge. An IAO charge is an atom's charge in our DFT code's intrinsic atomic orbitals. A distortion includes any shift of whole layers against each other, which so small a cell can exaggerate.", "the_site_in_the_clean_stack_in_HSE06": {"atoms": [{"atom": "O102", "bonds_angstrom": ["Ga 1.829", "Zn 2.019", "Zn 2.170", "In 2.239"], "bond_angles_degrees": [92.7, 107.2, 108.6, 112.3, 117.5, 117.8], "iao_charge": -1.01}]}, "band_edges_eV": {"HSE06": {"amorphous InGaZn₄O₇": {"valence": 0.0, "conduction": 2.47}, "amorphous HfO₂": {"valence": -0.03, "conduction": 5.52}}, "HISS": {"amorphous InGaZn₄O₇": {"valence": 0.0, "conduction": 3.4}, "amorphous HfO₂": {"valence": -0.05, "conduction": 6.31}}, "TASK": {"amorphous InGaZn₄O₇": {"valence": 0.0, "conduction": 2.25}, "amorphous HfO₂": {"valence": -0.21, "conduction": 5.11}}, "r²SCAN": {"amorphous InGaZn₄O₇": {"valence": 0.0, "conduction": 1.32}, "amorphous HfO₂": {"valence": -0.14, "conduction": 4.31}}}, "lowest held charges as the Fermi level rises through the gap of amorphous InGaZn₄O₇": {"HSE06": ["+5", "+2", "−1"], "HISS": ["+5", "+2", "−1"], "TASK": ["+5", "+3", "−1"], "r²SCAN": ["+5", "0", "−1"]}, "charge_transition_levels": [{"charges": "+5/+4", "eV": {"HSE06": 2.02, "HISS": 2.58, "TASK": 0.48, "r²SCAN": 0.87}, "against amorphous InGaZn₄O₇": {"in the gap": ["HSE06", "HISS", "TASK", "r²SCAN"]}, "in_HSE06": {"both_charges_can_be_the_lowest": false, "mass_weighted_distortion_angstrom_root_u": 12.8, "note": "The two charges differ in their bonds, so the distortion and any relaxation energy include that rebonding, which may have a barrier.", "from the edges of amorphous InGaZn₄O₇, eV": {"over_valence": 2.02, "under_conduction": 0.46}, "from the edges of amorphous HfO₂, eV": {"over_valence": 2.05, "under_conduction": 3.5}}}, {"charges": "+5/+2", "eV": {"HSE06": 1.6, "HISS": 2.07, "TASK": 0.76, "r²SCAN": 0.68}, "against amorphous InGaZn₄O₇": {"in the gap": ["HSE06", "HISS", "TASK", "r²SCAN"]}, "in_HSE06": {"both_charges_can_be_the_lowest": true, "mass_weighted_distortion_angstrom_root_u": 41.2, "note": "The two charges differ in their bonds, so the distortion and any relaxation energy include that rebonding, which may have a barrier.", "from the edges of amorphous InGaZn₄O₇, eV": {"over_valence": 1.6, "under_conduction": 0.87}, "from the edges of amorphous HfO₂, eV": {"over_valence": 1.64, "under_conduction": 3.92}}}, {"charges": "+5/0", "eV": {"HSE06": 1.68, "HISS": 2.21, "TASK": 0.67, "r²SCAN": 0.67}, "against amorphous InGaZn₄O₇": {"in the gap": ["HSE06", "HISS", "TASK", "r²SCAN"]}}, {"charges": "+4/+3", "eV": {"HSE06": 1.5, "HISS": 2.03, "TASK": 0.3, "r²SCAN": 0.57}, "against amorphous InGaZn₄O₇": {"in the gap": ["HSE06", "HISS", "TASK", "r²SCAN"]}, "in_HSE06": {"both_charges_can_be_the_lowest": false, "mass_weighted_distortion_angstrom_root_u": 13.2, "note": "The two charges differ in their bonds, so the distortion and any relaxation energy include that rebonding, which may have a barrier.", "from the edges of amorphous InGaZn₄O₇, eV": {"over_valence": 1.5, "under_conduction": 0.97}, "from the edges of amorphous HfO₂, eV": {"over_valence": 1.53, "under_conduction": 4.02}}}, {"charges": "+3/+2", "eV": {"HSE06": 1.29, "HISS": 1.6, "TASK": 1.48, "r²SCAN": 0.59}, "against amorphous InGaZn₄O₇": {"in the gap": ["HSE06", "HISS", "TASK", "r²SCAN"]}, "in_HSE06": {"both_charges_can_be_the_lowest": false, "mass_weighted_distortion_angstrom_root_u": 38.4, "note": "The two charges differ in their bonds, so the distortion and any relaxation energy include that rebonding, which may have a barrier.", "note_on_the_distortion": "Its largest move is O117's, about 7 Å from the defect, and may be a rearrangement of the stack's own. The atoms within 5 Å of the defect give 17.3 Å√u.", "from the edges of amorphous InGaZn₄O₇, eV": {"over_valence": 1.29, "under_conduction": 1.18}, "from the edges of amorphous HfO₂, eV": {"over_valence": 1.33, "under_conduction": 4.23}}}, {"charges": "+2/+1", "eV": {"HSE06": 1.99, "HISS": 2.54, "TASK": 1.18, "r²SCAN": 1.13}, "against amorphous InGaZn₄O₇": {"in the gap": ["HSE06", "HISS", "TASK", "r²SCAN"]}, "in_HSE06": {"both_charges_can_be_the_lowest": false, "mass_weighted_distortion_angstrom_root_u": 6.2, "note": "The two charges differ in their bonds, so the distortion and any relaxation energy include that rebonding, which may have a barrier.", "from the edges of amorphous InGaZn₄O₇, eV": {"over_valence": 1.99, "under_conduction": 0.49}, "from the edges of amorphous HfO₂, eV": {"over_valence": 2.02, "under_conduction": 3.53}, "at the fixed atoms of charge +1": {"vertical_level_eV": 0.48, "relaxation_energy_eV": 1.51}}}, {"charges": "+2/−1", "eV": {"HSE06": 1.67, "HISS": 2.31, "TASK": 0.59, "r²SCAN": 0.68}, "against amorphous InGaZn₄O₇": {"in the gap": ["HSE06", "HISS", "TASK", "r²SCAN"]}, "in_HSE06": {"both_charges_can_be_the_lowest": true, "mass_weighted_distortion_angstrom_root_u": 33.4, "note": "The two charges differ in their bonds, so the distortion and any relaxation energy include that rebonding, which may have a barrier.", "from the edges of amorphous InGaZn₄O₇, eV": {"over_valence": 1.67, "under_conduction": 0.8}, "from the edges of amorphous HfO₂, eV": {"over_valence": 1.71, "under_conduction": 3.85}}}, {"charges": "+1/0", "eV": {"HSE06": 1.62, "HISS": 2.32, "TASK": -0.1, "r²SCAN": 0.2}, "against amorphous InGaZn₄O₇": {"in the gap": ["HSE06", "HISS", "r²SCAN"], "under the valence edge": ["TASK"]}, "in_HSE06": {"both_charges_can_be_the_lowest": false, "mass_weighted_distortion_angstrom_root_u": 33.6, "note": "The two charges differ in their bonds, so the distortion and any relaxation energy include that rebonding, which may have a barrier.", "from the edges of amorphous InGaZn₄O₇, eV": {"over_valence": 1.62, "under_conduction": 0.86}, "from the edges of amorphous HfO₂, eV": {"over_valence": 1.65, "under_conduction": 3.9}}}, {"charges": "0/−1", "eV": {"HSE06": 1.42, "HISS": 2.06, "TASK": 0.69, "r²SCAN": 0.73}, "against amorphous InGaZn₄O₇": {"in the gap": ["HSE06", "HISS", "TASK", "r²SCAN"]}, "in_HSE06": {"both_charges_can_be_the_lowest": false, "mass_weighted_distortion_angstrom_root_u": 9.4, "note": "The two charges differ in their bonds, so the distortion and any relaxation energy include that rebonding, which may have a barrier.", "note_on_the_distortion": "Its largest move is O122's, about 6 Å from the defect, and may be a rearrangement of the stack's own. The atoms within 5 Å of the defect give 5.8 Å√u.", "from the edges of amorphous InGaZn₄O₇, eV": {"over_valence": 1.42, "under_conduction": 1.05}, "from the edges of amorphous HfO₂, eV": {"over_valence": 1.45, "under_conduction": 4.1}, "at the fixed atoms of charge 0": {"vertical_level_eV": 2.79, "relaxation_energy_eV": 1.37}, "at the fixed atoms of charge −1": {"vertical_level_eV": 0.41, "relaxation_energy_eV": 1.01}, "eV in a cell of twice the area": 1.42}}], "U = E(q+1) + E(q−1) − 2E(q), in eV, by q": {"+4": {"HSE06": -0.52, "HISS": -0.55, "TASK": -0.18, "r²SCAN": -0.29}, "+3": {"HSE06": -0.21, "HISS": -0.43, "TASK": 1.18, "r²SCAN": 0.01}, "+2": {"HSE06": 0.69, "HISS": 0.94, "TASK": -0.3, "r²SCAN": 0.54}, "+1": {"HSE06": -0.37, "HISS": -0.22, "TASK": -1.28, "r²SCAN": -0.93}, "0": {"HSE06": -0.2, "HISS": -0.26, "TASK": 0.79, "r²SCAN": 0.53}}, "charge_states": [{"charge": "+5", "formation_energy_eV": {"HSE06": -3.61, "HISS": -6.2, "r²SCAN": 1.27}, "in_HSE06": {"net_spin_moment_mu_B": 0, "atoms": [{"atom": "N264", "bonds_angstrom": {"O100": 1.193, "O67": 1.274, "Zn47": 2.06}, "bond_angles_degrees": [106.6, 119.5, 133.8], "iao_charge": 0.25}, {"atom": "Ga4", "bonds_angstrom": {"O137": 1.923, "O132": 1.962, "O79": 2.028, "O106": 2.047, "O86": 2.056, "O143": 2.082}, "iao_charge": 0.98, "iao_charge_in_the_clean_stack": 0.98}, {"atom": "O100", "bonds_angstrom": {"N264": 1.193, "In19": 2.404}, "bond_angles_degrees": [130.9], "iao_charge": -0.26, "iao_charge_in_the_clean_stack": -0.97}, {"atom": "In13", "bonds_angstrom": {"O223": 2.104, "O121": 2.105, "O128": 2.107, "O103": 2.158, "O208": 2.379}, "iao_charge": 1.11, "iao_charge_in_the_clean_stack": 1.08}, {"atom": "O73", "bonds_angstrom": {"Ga5": 1.864, "Zn55": 1.96, "Zn41": 2.08}, "bond_angles_degrees": [89.0, 121.6, 123.2], "iao_charge": -1.06, "iao_charge_in_the_clean_stack": -1.03}, {"atom": "In14", "bonds_angstrom": {"O92": 2.029, "O117": 2.096, "O190": 2.147, "O143": 2.17, "O137": 2.359, "Zn36": 3.007}, "iao_charge": 1.03, "iao_charge_in_the_clean_stack": 1.04}, {"atom": "O97", "bonds_angstrom": {"Zn36": 1.932, "Zn33": 1.945, "Zn64": 1.996, "Zn48": 2.053}, "bond_angles_degrees": [79.6, 95.1, 97.6, 114.0, 115.0, 148.6], "iao_charge": -1.35, "iao_charge_in_the_clean_stack": -1.26}, {"atom": "O132", "bonds_angstrom": {"Ga4": 1.962, "Zn43": 2.012, "Zn64": 2.044, "Zn59": 2.268, "In15": 2.403}, "iao_charge": -1.12, "iao_charge_in_the_clean_stack": -1.06}], "new_bonds_angstrom": {"Ga4–O86": 2.06, "Ga4–O137": 1.92, "Ga5–O198": 1.92, "In14–O117": 2.1, "In15–O132": 2.4, "In19–O100": 2.4, "Zn28–O117": 2.16, "Zn32–O185": 2.27, "Zn32–O199": 2.07, "Zn43–O132": 2.01, "Zn47–O79": 1.93, "Zn47–O110": 1.96, "Zn47–N264": 2.06, "Zn49–O140": 2.0, "Zn49–O208": 2.09, "Zn53–O190": 2.16, "Zn54–O120": 2.1, "Zn59–O122": 2.24, "Zn59–O137": 1.92, "Zn64–O97": 2.0, "O67–N264": 1.27, "O82–Hf152": 2.76, "O100–N264": 1.19, "Hf155–O202": 2.31, "Hf181–O237": 2.38}, "broken_bonds_angstrom": {"Ga4–O100": 4.73, "In13–O73": 2.58, "In14–O97": 2.96, "In14–O132": 3.22, "In15–O123": 3.66, "In21–O100": 3.97, "Zn32–O92": 3.38, "Zn32–O117": 3.07, "Zn36–O190": 2.83, "Zn37–O137": 4.18, "Zn41–O222": 2.89, "Zn43–O110": 2.95, "Zn47–O67": 2.71, "Zn47–O100": 3.01, "Zn49–O86": 4.24, "Zn54–O69": 2.64, "Zn54–O255": 3.1, "Zn59–O140": 3.21, "Zn64–O109": 2.99, "O117–Hf182": 3.87, "Hf147–O229": 2.99, "Hf147–O242": 3.48, "Hf155–O186": 3.03, "Hf164–O233": 3.02, "Hf173–O202": 2.95, "Hf181–O251": 3.1}, "largest_move_of_a_host_atom_angstrom": {"within 5 Å": 3.18, "beyond": 1.54}, "localised_orbitals": [{"eV": 2.67, "spin": "both", "filling": 0.0, "share_on_the_near_atoms": 0.92, "largest_shares": {"N264": 0.43, "O100": 0.25, "O67": 0.16}}], "included_correction_for_periodic_images_eV": 1.88, "near_atoms_angstrom": {"O100": [0.64, -0.96, 0.08], "N264": [1.75, -1.33, 0.29], "O123": [-1.39, -0.08, 1.78], "In19": [-1.48, -1.89, 0.71], "Zn49": [-2.59, 0.78, 0.53], "O208": [-2.58, -0.78, -0.86], "O222": [-0.67, 1.24, -2.58], "O204": [2.39, 0.21, -1.72], "Ga5": [0.9, 0.34, -2.83], "O74": [-2.08, 2.51, -0.12], "O67": [2.03, -2.57, 0.18], "O86": [0.93, 2.72, 1.91], "O73": [0.3, -1.4, -3.14], "O128": [-0.99, -3.32, -0.79], "Zn47": [3.53, -0.38, 0.73], "O118": [-0.4, -2.88, 2.17], "O79": [3.39, 1.55, 0.65], "In13": [-1.95, -2.43, -2.44], "Zn66": [0.85, -3.96, -0.63], "Ga4": [2.92, 2.49, 2.38], "Zn55": [1.55, -2.9, -3.32], "O223": [-2.51, -0.97, -3.85], "O137": [2.59, 1.27, 3.82], "Zn41": [-0.85, -0.68, -4.72], "O106": [2.99, 4.17, 1.21], "O103": [-3.93, -3.12, -1.91], "Zn59": [4.23, 0.31, 3.6], "In15": [-4.02, 1.68, 3.62], "Zn43": [5.42, 1.59, 0.99], "O121": [-2.08, -4.06, -3.77], "O143": [2.49, 3.86, 3.89], "O132": [4.83, 2.33, 2.77], "In14": [3.27, 2.71, 5.56], "Zn48": [3.48, 5.39, 2.9], "O117": [2.11, 1.53, 6.84], "O92": [5.06, 1.76, 5.55], "Zn64": [-5.49, 4.01, 3.72], "O97": [4.4, 5.32, 4.73], "Zn36": [2.84, -5.32, 5.81], "Zn33": [-5.16, -4.39, 4.97], "O190": [4.22, 3.66, 7.24]}}, "higher_forms_without_the_electronic_search": {"HSE06": [{"eV_higher": 0.04, "net_spin_moment_mu_B": 0, "new_bonds_angstrom": {"Ga4–O86": 2.05, "Ga4–O137": 1.93, "Ga5–O198": 1.91, "In14–O117": 2.1, "In15–O132": 2.38, "In19–N264": 2.45, "Zn28–O117": 2.16, "Zn32–O185": 2.3, "Zn32–O199": 2.07, "Zn43–O132": 2.03, "Zn47–O79": 1.97, "Zn47–O110": 1.96, "Zn49–O140": 1.99, "Zn49–O208": 2.08, "Zn53–O190": 2.16, "Zn54–O120": 2.1, "Zn59–O122": 2.28, "Zn59–O137": 1.92, "Zn64–O97": 2.0, "O67–N264": 1.27, "O82–Hf152": 2.74, "O100–N264": 1.2, "Hf155–O202": 2.31, "Hf181–O237": 2.38}, "broken_bonds_angstrom": {"Ga4–O100": 3.58, "In14–O97": 3.01, "In14–O132": 3.21, "In15–O123": 3.66, "In21–O100": 3.4, "Zn32–O92": 3.37, "Zn32–O117": 3.05, "Zn36–O190": 2.81, "Zn37–O137": 4.18, "Zn40–O67": 2.7, "Zn41–O222": 2.89, "Zn43–O110": 2.94, "Zn47–O67": 2.49, "Zn49–O86": 4.28, "Zn54–O69": 2.65, "Zn54–O255": 3.1, "Zn59–O140": 3.2, "Zn64–O109": 3.0, "O117–Hf182": 3.87, "Hf147–O229": 2.99, "Hf147–O242": 3.5, "Hf155–O186": 3.04, "Hf164–O233": 3.03, "Hf173–O202": 2.96, "Hf181–O251": 3.1}}], "r²SCAN": [{"eV_higher": 0.03, "net_spin_moment_mu_B": 0, "new_bonds_angstrom": {"Ga4–O86": 2.07, "Ga4–O137": 1.94, "Ga5–O198": 1.92, "In14–O117": 2.11, "In15–O132": 2.37, "In19–N264": 2.45, "Zn28–O117": 2.15, "Zn32–O185": 2.29, "Zn32–O199": 2.07, "Zn43–O132": 2.04, "Zn47–O79": 1.97, "Zn47–O110": 1.96, "Zn49–O140": 1.99, "Zn49–O208": 2.08, "Zn53–O190": 2.17, "Zn54–O120": 2.09, "Zn59–O137": 1.91, "Zn64–O97": 2.0, "O67–N264": 1.29, "O82–Hf152": 2.74, "O100–N264": 1.21, "O131–Hf175": 2.75, "Hf155–O202": 2.33, "Hf181–O237": 2.42}, "broken_bonds_angstrom": {"Ga3–O67": 3.3, "Ga4–O100": 3.57, "In14–O97": 3.01, "In14–O132": 3.21, "In15–O123": 3.65, "In21–O100": 3.37, "In21–O137": 3.28, "Zn32–O92": 3.37, "Zn32–O117": 3.06, "Zn36–O190": 2.82, "Zn37–O137": 4.16, "Zn40–O67": 2.59, "Zn41–O222": 2.88, "Zn43–O110": 2.9, "Zn47–O67": 2.5, "Zn49–O86": 4.26, "Zn54–O69": 2.66, "Zn54–O255": 3.11, "Zn59–O140": 3.19, "Zn64–O109": 3.03, "O117–Hf182": 3.86, "Hf147–O229": 2.97, "Hf147–O242": 3.51, "Hf155–O186": 3.04, "Hf164–O233": 3.02, "Hf173–O202": 2.93, "Hf181–O251": 3.06}}, {"eV_higher": 0.21, "net_spin_moment_mu_B": 0, "new_bonds_angstrom": {"Ga4–O86": 2.08, "Ga4–O137": 1.99, "Ga5–O198": 1.92, "In14–O117": 2.11, "In19–N264": 2.53, "In22–O124": 2.47, "Zn28–O117": 2.15, "Zn32–O185": 2.21, "Zn32–O199": 2.07, "Zn43–O132": 2.07, "Zn47–O110": 2.14, "Zn49–O140": 1.94, "Zn49–O208": 1.95, "Zn53–O190": 2.1, "Zn54–O120": 2.09, "Zn59–O92": 2.14, "Zn59–O137": 2.05, "Zn64–O97": 2.04, "O82–Hf152": 2.7, "O100–N264": 1.2, "O123–N264": 1.32, "Hf155–O202": 2.32, "Hf181–O237": 2.43}, "broken_bonds_angstrom": {"Ga3–O67": 2.86, "Ga4–O100": 3.16, "In14–O97": 2.79, "In14–O132": 3.47, "In14–O137": 2.65, "In15–O123": 3.52, "In19–O123": 2.62, "In21–O100": 2.54, "Zn25–O208": 2.65, "Zn32–O92": 3.5, "Zn32–O117": 3.14, "Zn36–O190": 2.99, "Zn37–O137": 4.15, "Zn40–O124": 3.0, "Zn41–O222": 2.88, "Zn43–O110": 2.61, "Zn47–O100": 2.31, "Zn49–O86": 4.44, "Zn54–O69": 2.66, "Zn54–O255": 3.11, "Zn59–O140": 3.34, "Zn64–O109": 3.03, "O117–Hf182": 3.81, "Hf147–O229": 2.99, "Hf147–O242": 3.55, "Hf155–O186": 3.1, "Hf164–O233": 2.97, "Hf173–O202": 2.94, "Hf181–O251": 3.05}}]}}, {"charge": "+4", "formation_energy_eV": {"HSE06": -1.59, "HISS": -3.62, "r²SCAN": 2.14}, "in_HSE06": {"net_spin_moment_mu_B": 1, "atoms": [{"atom": "N264", "bonds_angstrom": {"O100": 1.134, "In19": 2.522}, "bond_angles_degrees": [118.5], "iao_charge": 0.17}, {"atom": "O100", "bonds_angstrom": {"N264": 1.134}, "iao_charge": -0.01, "iao_charge_in_the_clean_stack": -0.97}, {"atom": "Ga4", "bonds_angstrom": {"O132": 1.958, "O137": 1.972, "O86": 2.03, "O79": 2.033, "O106": 2.047, "O143": 2.116}, "iao_charge": 0.98, "iao_charge_in_the_clean_stack": 0.98}, {"atom": "In14", "bonds_angstrom": {"O92": 2.034, "O117": 2.104, "O190": 2.15, "O143": 2.172, "O137": 2.288, "Zn36": 3.014}, "iao_charge": 1.02, "iao_charge_in_the_clean_stack": 1.04}, {"atom": "O97", "bonds_angstrom": {"Zn36": 1.936, "Zn33": 1.941, "Zn64": 1.994, "Zn48": 2.055}, "bond_angles_degrees": [78.9, 97.5, 97.9, 112.0, 114.4, 148.2], "iao_charge": -1.36, "iao_charge_in_the_clean_stack": -1.26}, {"atom": "O132", "bonds_angstrom": {"Ga4": 1.958, "Zn64": 2.043, "Zn43": 2.095, "Zn59": 2.101, "In15": 2.462}, "iao_charge": -1.13, "iao_charge_in_the_clean_stack": -1.06}, {"atom": "In15", "bonds_angstrom": {"O111": 2.112, "O240": 2.12, "O83": 2.137, "O109": 2.197, "O140": 2.208, "O132": 2.462}, "iao_charge": 1.06, "iao_charge_in_the_clean_stack": 1.08}, {"atom": "O123", "bonds_angstrom": {"Zn49": 1.958, "In21": 2.008, "In19": 2.119}, "bond_angles_degrees": [90.4, 121.6, 146.6], "iao_charge": -0.99, "iao_charge_in_the_clean_stack": -0.96}], "new_bonds_angstrom": {"Ga4–O86": 2.03, "Ga4–O137": 1.97, "Ga5–O198": 1.92, "In14–O117": 2.1, "In15–O132": 2.46, "In19–N264": 2.52, "Zn28–O117": 2.25, "Zn32–O199": 2.08, "Zn43–O132": 2.1, "Zn47–O79": 2.05, "Zn47–O110": 2.07, "Zn49–O140": 1.98, "Zn49–O208": 2.07, "Zn53–O190": 2.18, "Zn54–O120": 2.1, "Zn59–O137": 1.95, "Zn64–O97": 1.99, "O82–Hf152": 2.75, "O100–N264": 1.13, "Hf155–O202": 2.31, "Hf181–O237": 2.38}, "broken_bonds_angstrom": {"Ga4–O100": 3.54, "In14–O97": 2.96, "In14–O132": 3.29, "In15–O123": 3.47, "In21–O100": 3.27, "Zn25–O208": 2.44, "Zn32–O92": 3.34, "Zn32–O117": 3.01, "Zn36–O190": 2.82, "Zn37–O137": 4.14, "Zn40–O124": 2.74, "Zn41–O222": 2.88, "Zn43–O110": 2.67, "Zn47–O100": 2.81, "Zn49–O86": 4.31, "Zn54–O69": 2.64, "Zn54–O255": 3.09, "Zn59–O140": 3.11, "Zn64–O109": 3.06, "O117–Hf182": 3.81, "Hf147–O229": 3.0, "Hf147–O242": 3.49, "Hf155–O186": 3.08, "Hf164–O233": 3.03, "Hf173–O202": 2.96, "Hf181–O251": 3.1}, "largest_move_of_a_host_atom_angstrom": {"within 5 Å": 2.16, "beyond": 1.49}, "hirshfeld_spins": {"N264": 0.53, "O100": 0.34}, "hyperfine_couplings_MHz": [{"atom": "O100", "isotope": "O-17", "isotropic": -25.6, "principal_values": [-161.7, 39.7, 45.3]}, {"atom": "In19", "isotope": "In-115", "isotropic": 62.8, "principal_values": [48.9, 49.9, 89.6]}, {"atom": "N264", "isotope": "N-14", "isotropic": 15.5, "principal_values": [-19.9, -18.6, 85.0]}, {"atom": "Ga5", "isotope": "Ga-69", "isotropic": -13.3, "principal_values": [-14.9, -14.5, -10.6]}], "localised_orbitals": [{"eV": -0.35, "spin": "up", "filling": 1.0, "share_on_the_near_atoms": 0.94, "largest_shares": {"N264": 0.48, "O100": 0.33}}, {"eV": 2.57, "spin": "up", "filling": 0.0, "share_on_the_near_atoms": 0.95, "largest_shares": {"N264": 0.54, "O100": 0.33}}, {"eV": 2.96, "spin": "down", "filling": 0.0, "share_on_the_near_atoms": 0.95, "largest_shares": {"N264": 0.54, "O100": 0.32}}, {"eV": 3.33, "spin": "down", "filling": 0.0, "share_on_the_near_atoms": 0.81, "largest_shares": {"N264": 0.38, "O100": 0.24}}], "included_correction_for_periodic_images_eV": 1.16, "near_atoms_angstrom": {"N264": [0.3, -0.46, -0.19], "O100": [0.7, 0.39, 0.45], "O123": [-1.51, -0.14, 1.89], "In19": [-1.52, -1.92, 0.75], "O208": [-2.53, -0.77, -0.85], "Zn49": [-2.63, 0.74, 0.55], "O222": [-0.64, 1.23, -2.59], "O204": [2.39, 0.17, -1.72], "Ga5": [0.92, 0.3, -2.83], "O74": [-2.04, 2.43, -0.13], "O67": [2.35, -2.28, -0.02], "Zn47": [3.29, -0.71, 0.67], "O128": [-0.87, -3.27, -0.76], "O86": [0.94, 2.76, 1.88], "O73": [0.32, -1.43, -3.18], "In21": [-0.65, 0.89, 3.39], "O79": [3.31, 1.34, 0.68], "O118": [-0.41, -2.88, 2.19], "Zn66": [1.1, -3.62, -0.52], "Ga4": [2.89, 2.43, 2.35], "O140": [-4.2, 0.45, 1.73], "O137": [2.57, 1.28, 3.91], "O109": [-2.82, 3.19, 2.5], "O106": [3.06, 4.09, 1.16], "O240": [-2.33, 1.01, 4.75], "Zn43": [5.33, 1.39, 0.9], "In15": [-3.97, 1.65, 3.57], "Zn59": [4.29, 0.42, 3.57], "O132": [4.8, 2.28, 2.73], "O143": [2.48, 3.86, 3.85], "O83": [-4.95, -0.1, 4.3], "In14": [3.2, 2.73, 5.56], "Zn48": [3.51, 5.35, 2.86], "O111": [-4.05, 3.35, 4.82], "O117": [2.09, 1.55, 6.9], "O92": [4.99, 1.76, 5.55], "Zn64": [5.47, 3.93, 3.73], "Zn36": [2.84, -5.29, 5.76], "O97": [4.41, 5.3, 4.71], "Zn33": [-5.18, -4.39, 4.95], "O190": [4.18, 3.7, 7.21]}}, "higher_forms_without_the_electronic_search": {"HSE06": [{"eV_higher": 0.04, "net_spin_moment_mu_B": 1, "new_bonds_angstrom": {"Ga4–O86": 2.03, "Ga4–O137": 1.97, "Ga5–O198": 1.92, "In14–O117": 2.1, "In15–O132": 2.45, "Zn28–O117": 2.24, "Zn32–O199": 2.07, "Zn43–O132": 2.09, "Zn47–O79": 2.1, "Zn47–O110": 2.05, "Zn49–O140": 1.99, "Zn49–O208": 2.06, "Zn53–O190": 2.18, "Zn54–O120": 2.09, "Zn59–O137": 1.94, "Zn64–O97": 1.99, "O82–Hf152": 2.73, "O100–N264": 1.15, "Hf155–O202": 2.31, "Hf181–O237": 2.38}, "broken_bonds_angstrom": {"Ga4–O100": 3.28, "In14–O97": 2.95, "In14–O132": 3.29, "In15–O123": 3.56, "In21–O100": 3.04, "Zn32–O92": 3.35, "Zn32–O117": 3.01, "Zn36–O190": 2.83, "Zn37–O137": 4.15, "Zn40–O124": 2.82, "Zn41–O222": 2.85, "Zn43–O110": 2.71, "Zn47–O100": 2.32, "Zn49–O86": 4.32, "Zn54–O69": 2.65, "Zn54–O255": 3.1, "Zn59–O140": 3.15, "Zn64–O109": 3.07, "O117–Hf182": 3.82, "Hf147–O229": 3.01, "Hf147–O242": 3.53, "Hf155–O186": 3.08, "Hf164–O233": 3.04, "Hf173–O202": 2.97, "Hf181–O251": 3.1}}], "r²SCAN": [{"eV_higher": 0.03, "net_spin_moment_mu_B": 1, "new_bonds_angstrom": {"Ga4–O86": 2.05, "Ga4–O137": 1.97, "Ga5–O198": 1.93, "In14–O117": 2.12, "In15–O132": 2.47, "In19–N264": 2.49, "Zn28–O117": 2.22, "Zn32–O199": 2.08, "Zn43–O132": 2.12, "Zn47–O79": 2.04, "Zn47–O110": 2.08, "Zn49–O140": 1.98, "Zn49–O208": 2.06, "Zn53–O190": 2.19, "Zn54–O120": 2.09, "Zn59–O137": 1.95, "Zn64–O97": 1.99, "O82–Hf152": 2.75, "O100–N264": 1.15, "Hf155–O202": 2.33, "Hf181–O237": 2.42}, "broken_bonds_angstrom": {"Ga3–O67": 2.92, "Ga4–O100": 3.56, "In14–O97": 2.94, "In14–O132": 3.31, "In15–O123": 3.43, "In21–O100": 3.25, "In21–O137": 3.24, "Zn25–O208": 2.5, "Zn32–O92": 3.35, "Zn32–O117": 3.03, "Zn36–O190": 2.84, "Zn37–O137": 4.12, "Zn40–O124": 2.77, "Zn41–O222": 2.87, "Zn43–O110": 2.6, "Zn47–O100": 2.82, "Zn49–O86": 4.28, "Zn54–O69": 2.65, "Zn54–O255": 3.11, "Zn59–O140": 3.11, "Zn64–O109": 3.09, "O117–Hf182": 3.81, "Hf147–O229": 2.98, "Hf147–O242": 3.49, "Hf155–O186": 3.08, "Hf164–O233": 3.02, "Hf173–O202": 2.92, "Hf181–O251": 3.06}}, {"eV_higher": 0.19, "net_spin_moment_mu_B": 1, "new_bonds_angstrom": {"Ga4–O86": 2.07, "Ga4–O137": 1.98, "Ga5–O198": 1.94, "In14–O117": 2.11, "In15–O132": 2.44, "In19–N264": 2.33, "Zn28–O117": 2.2, "Zn32–O199": 2.09, "Zn43–O132": 2.08, "Zn47–O79": 1.99, "Zn47–O110": 2.01, "Zn49–O140": 1.99, "Zn49–O208": 2.06, "Zn53–O190": 2.21, "Zn54–O120": 2.09, "Zn59–O137": 1.92, "Zn64–O97": 2.0, "O67–N264": 1.46, "O82–Hf152": 2.74, "O100–N264": 1.27, "Hf155–O202": 2.32, "Hf181–O237": 2.43}, "broken_bonds_angstrom": {"Ga3–O67": 3.17, "Ga4–O100": 3.54, "In14–O97": 2.99, "In14–O132": 3.24, "In15–O123": 3.5, "In21–O100": 3.17, "In21–O137": 3.17, "Zn25–O208": 2.5, "Zn32–O92": 3.32, "Zn32–O117": 3.02, "Zn36–O190": 2.8, "Zn37–O137": 4.16, "Zn41–O222": 2.86, "Zn43–O110": 2.79, "Zn47–O67": 2.43, "Zn49–O86": 4.23, "Zn54–O69": 2.66, "Zn54–O255": 3.12, "Zn59–O140": 3.11, "Zn64–O109": 3.03, "O117–Hf182": 3.83, "Hf147–O229": 2.96, "Hf147–O242": 3.52, "Hf155–O186": 3.06, "Hf164–O233": 3.04, "Hf173–O202": 2.94, "Hf181–O251": 3.05}}]}}, {"charge": "+3", "formation_energy_eV": {"HSE06": -0.09, "HISS": -1.59, "r²SCAN": 2.71}, "in_HSE06": {"net_spin_moment_mu_B": 2, "atoms": [{"atom": "N264", "bonds_angstrom": {"O100": 1.238, "In19": 2.287}, "bond_angles_degrees": [111.7], "iao_charge": -0.15}, {"atom": "O100", "bonds_angstrom": {"N264": 1.238, "Zn47": 1.992}, "bond_angles_degrees": [110.2], "iao_charge": -0.37, "iao_charge_in_the_clean_stack": -0.97}, {"atom": "Ga4", "bonds_angstrom": {"O132": 1.92, "O79": 2.0, "O137": 2.013, "O106": 2.03, "O86": 2.053, "O143": 2.122}, "iao_charge": 0.97, "iao_charge_in_the_clean_stack": 0.98}, {"atom": "In14", "bonds_angstrom": {"O92": 2.028, "O117": 2.115, "O143": 2.153, "O190": 2.165, "O137": 2.238}, "iao_charge": 1.02, "iao_charge_in_the_clean_stack": 1.04}, {"atom": "O97", "bonds_angstrom": {"Zn36": 1.928, "Zn33": 1.937, "Zn64": 1.976, "Zn48": 2.044}, "bond_angles_degrees": [78.9, 97.1, 101.8, 116.5, 117.7, 139.9], "iao_charge": -1.36, "iao_charge_in_the_clean_stack": -1.26}, {"atom": "O132", "bonds_angstrom": {"Ga4": 1.92, "Zn64": 2.018, "Zn59": 2.146, "In15": 2.279}, "bond_angles_degrees": [79.4, 82.7, 83.5, 111.5, 140.2, 166.2], "iao_charge": -1.05, "iao_charge_in_the_clean_stack": -1.06}, {"atom": "In15", "bonds_angstrom": {"O111": 2.135, "O83": 2.165, "O240": 2.17, "O109": 2.207, "O140": 2.244, "O132": 2.279}, "iao_charge": 1.08, "iao_charge_in_the_clean_stack": 1.08}, {"atom": "O123", "bonds_angstrom": {"Zn49": 1.983, "In21": 2.017, "In19": 2.175}, "bond_angles_degrees": [87.0, 115.2, 138.2], "iao_charge": -0.95, "iao_charge_in_the_clean_stack": -0.96}], "new_bonds_angstrom": {"Ga4–O86": 2.05, "Ga4–O137": 2.01, "Ga5–O198": 1.95, "In14–O117": 2.11, "In15–O132": 2.28, "In19–N264": 2.29, "Zn28–O117": 2.28, "Zn32–O199": 2.1, "Zn47–O79": 2.07, "Zn49–O140": 1.99, "Zn49–O208": 2.06, "Zn53–O190": 2.22, "Zn54–O120": 2.09, "Zn59–O137": 1.96, "Zn64–O97": 1.98, "O82–Hf152": 2.65, "O100–N264": 1.24, "Hf155–O202": 2.3, "Hf181–O237": 2.4}, "broken_bonds_angstrom": {"Ga4–O100": 3.5, "In14–O97": 3.16, "In14–O132": 3.06, "In15–O123": 3.38, "In21–O100": 2.91, "Zn32–O92": 3.22, "Zn32–O117": 2.88, "Zn36–O190": 2.73, "Zn37–O137": 4.18, "Zn41–O222": 2.79, "Zn49–O86": 4.42, "Zn54–O69": 2.68, "Zn54–O255": 3.11, "Zn59–O140": 2.89, "Zn64–O109": 3.11, "O117–Hf182": 3.81, "Hf147–O229": 3.02, "Hf147–O242": 3.58, "Hf155–O186": 3.11, "Hf164–O233": 3.12, "Hf173–O202": 3.02, "Hf181–O251": 3.07}, "largest_move_of_a_host_atom_angstrom": {"within 5 Å": 2.12, "beyond": 1.5}, "hirshfeld_spins": {"N264": 1.12, "O100": 0.57}, "hyperfine_couplings_MHz": [{"atom": "In19", "isotope": "In-115", "isotropic": 218.6, "principal_values": [202.9, 203.8, 249.2]}, {"atom": "O100", "isotope": "O-17", "isotropic": -29.9, "principal_values": [-70.3, -41.9, 22.4]}, {"atom": "N264", "isotope": "N-14", "isotropic": 24.0, "principal_values": [-11.1, 35.1, 47.8]}, {"atom": "Zn47", "isotope": "Zn-67", "isotropic": 20.0, "principal_values": [18.3, 18.5, 23.1]}], "localised_orbitals": [{"eV": 0.24, "spin": "up", "filling": 1.0, "share_on_the_near_atoms": 0.94, "largest_shares": {"N264": 0.46, "O100": 0.31}}, {"eV": 0.32, "spin": "up", "filling": 1.0, "share_on_the_near_atoms": 0.94, "largest_shares": {"N264": 0.53, "O100": 0.31}}, {"eV": 3.77, "spin": "down", "filling": 0.0, "share_on_the_near_atoms": 0.78, "largest_shares": {"N264": 0.32, "O100": 0.2, "In19": 0.09}}, {"eV": 4.33, "spin": "down", "filling": 0.0, "share_on_the_near_atoms": 0.4, "largest_shares": {"N264": 0.21, "O100": 0.07, "In21": 0.04}}], "included_correction_for_periodic_images_eV": 0.64, "near_atoms_angstrom": {"N264": [0.03, -0.21, -0.01], "O100": [0.72, 0.22, 0.93], "In19": [-1.4, -1.85, 0.68], "Zn47": [2.57, -0.52, 0.81], "O123": [-1.78, -0.23, 2.07], "Zn49": [-2.66, 0.72, 0.57], "O204": [2.32, 0.2, -1.59], "Ga5": [0.86, 0.29, -2.7], "O208": [-2.66, -0.79, -0.84], "O222": [-0.71, 1.24, -2.64], "O74": [-2.03, 2.41, -0.08], "O67": [2.57, -2.17, -0.3], "O128": [-0.78, -3.25, -0.81], "O73": [0.33, -1.45, -3.15], "O118": [-0.28, -2.77, 2.16], "O86": [1.0, 2.82, 1.88], "In21": [-0.74, 0.95, 3.34], "O79": [3.34, 1.4, 0.69], "Zn66": [1.23, -3.57, -0.53], "Ga4": [2.97, 2.5, 2.33], "O140": [-4.29, 0.49, 1.69], "O137": [2.66, 1.24, 3.86], "O109": [-2.83, 3.19, 2.5], "O106": [3.1, 4.15, 1.15], "O240": [-2.42, 1.09, 4.74], "Zn59": [4.32, 0.35, 3.3], "In15": [-4.12, 1.73, 3.55], "O143": [2.53, 3.88, 3.88], "O132": [4.82, 2.38, 2.83], "O83": [-5.02, -0.13, 4.19], "In14": [3.31, 2.66, 5.47], "Zn48": [3.54, 5.45, 2.74], "O111": [-4.09, 3.46, 4.8], "O117": [2.16, 1.57, 6.87], "Zn64": [5.45, 4.07, 3.72], "O92": [5.12, 1.75, 5.6], "Zn33": [-5.16, -4.26, 4.89], "Zn36": [2.84, -5.31, 5.73], "O97": [4.39, 5.49, 4.6], "O190": [4.19, 3.76, 7.11]}}, "higher_forms_without_the_electronic_search": {"HSE06": [{"eV_higher": 0.07, "net_spin_moment_mu_B": 2, "new_bonds_angstrom": {"Ga4–O86": 2.05, "Ga4–O137": 2.01, "Ga5–N264": 1.99, "In14–O117": 2.11, "In15–O132": 2.35, "In19–N264": 2.41, "Zn28–O117": 2.23, "Zn32–O199": 2.08, "Zn47–O79": 2.03, "Zn49–O140": 2.0, "Zn49–O208": 2.06, "Zn53–O190": 2.21, "Zn59–O137": 1.95, "Zn64–O97": 1.98, "O100–N264": 1.22, "Hf181–O237": 2.45}, "broken_bonds_angstrom": {"Ga4–O100": 3.45, "In14–O97": 3.05, "In14–O132": 3.19, "In15–O123": 3.4, "In21–O100": 3.03, "Zn32–O92": 3.3, "Zn32–O117": 3.0, "Zn36–O190": 2.79, "Zn37–O137": 4.17, "Zn49–O86": 4.3, "Zn59–O140": 2.98, "Zn64–O109": 3.1, "O117–Hf182": 3.84, "Hf164–O233": 3.08, "Hf181–O251": 2.96}}], "r²SCAN": [{"eV_higher": 0.09, "net_spin_moment_mu_B": 2, "new_bonds_angstrom": {"Ga4–O86": 2.07, "Ga4–O137": 2.01, "Ga5–N264": 1.99, "In14–O117": 2.12, "In15–O132": 2.34, "In19–N264": 2.39, "Zn28–O117": 2.21, "Zn32–O199": 2.09, "Zn47–O79": 2.03, "Zn49–O140": 1.99, "Zn49–O208": 2.06, "Zn53–O190": 2.22, "Zn59–O137": 1.95, "Zn64–O97": 1.98, "O100–N264": 1.23, "Hf181–O237": 2.48}, "broken_bonds_angstrom": {"Ga3–O67": 2.67, "Ga4–O100": 3.45, "In14–O97": 3.05, "In14–O132": 3.17, "In15–O123": 3.38, "In21–O100": 2.99, "In21–O137": 3.37, "Zn32–O92": 3.3, "Zn32–O117": 3.01, "Zn36–O190": 2.79, "Zn37–O137": 4.15, "Zn49–O86": 4.29, "Zn59–O140": 2.96, "Zn64–O109": 3.13, "O117–Hf182": 3.84, "Hf164–O233": 3.08, "Hf181–O251": 2.92}}, {"eV_higher": 0.41, "net_spin_moment_mu_B": 0, "new_bonds_angstrom": {"Ga4–O86": 2.04, "Ga4–O137": 2.01, "Ga5–N264": 1.99, "In14–O117": 2.12, "In15–O132": 2.44, "In19–N264": 2.27, "Zn28–O117": 2.21, "Zn32–O199": 2.09, "Zn43–O132": 2.21, "Zn47–O79": 2.03, "Zn47–O110": 2.15, "Zn49–O140": 1.98, "Zn49–O208": 2.05, "Zn53–O190": 2.21, "Zn59–O137": 1.95, "Zn64–O97": 1.99, "O100–N264": 1.21, "Hf181–O237": 2.48}, "broken_bonds_angstrom": {"Ga3–O67": 2.86, "Ga4–O100": 3.44, "In14–O97": 2.99, "In14–O132": 3.26, "In15–O123": 3.3, "In21–O100": 3.02, "In21–O137": 3.31, "Zn32–O92": 3.33, "Zn32–O117": 3.02, "Zn36–O190": 2.82, "Zn37–O137": 4.13, "Zn40–O124": 2.55, "Zn43–O110": 2.48, "Zn47–O100": 2.4, "Zn49–O86": 4.27, "Zn59–O140": 3.01, "Zn64–O109": 3.09, "O117–Hf182": 3.84, "Hf164–O233": 3.05, "Hf181–O251": 2.93}}, {"eV_higher": 0.76, "net_spin_moment_mu_B": 2, "new_bonds_angstrom": {"Ga4–O86": 2.02, "Ga5–N264": 2.0, "In19–N264": 2.39, "Zn49–O140": 2.03, "Zn49–O208": 2.03, "Zn59–O137": 1.97, "Zn64–O97": 2.0, "O100–N264": 1.23}, "broken_bonds_angstrom": {"Ga4–O100": 3.53, "In13–O208": 2.67, "In14–O97": 2.76, "In15–O123": 3.24, "In21–O100": 3.0, "In21–O137": 3.33, "Zn37–O137": 4.13, "Zn40–O124": 2.66, "Zn49–O86": 4.28, "Zn59–O140": 3.02, "Zn64–O109": 2.93, "Hf164–O233": 2.88, "Hf182–O192": 2.91}}, {"eV_higher": 0.88, "net_spin_moment_mu_B": 2, "new_bonds_angstrom": {"Ga4–O86": 2.23, "Ga5–N264": 2.03, "In19–N264": 2.39, "Zn49–O109": 2.24, "Zn64–O97": 2.08, "O100–N264": 1.23}, "broken_bonds_angstrom": {"Ga4–O100": 3.42, "In21–O100": 3.32, "Zn24–O68": 2.53, "Zn37–O137": 3.2, "Zn40–O124": 3.04, "Zn64–O109": 3.02, "Hf182–O192": 2.86}}, {"eV_higher": 1.06, "net_spin_moment_mu_B": 0, "new_bonds_angstrom": {"Ga4–O86": 2.02, "Ga5–N264": 2.0, "In19–N264": 2.27, "Zn47–O110": 2.29, "Zn49–O140": 2.03, "Zn49–O208": 2.02, "Zn59–O137": 1.97, "Zn64–O97": 2.01, "O100–N264": 1.22}, "broken_bonds_angstrom": {"Ga3–O67": 2.69, "Ga4–O100": 3.59, "In13–O208": 2.68, "In14–O97": 2.68, "In15–O123": 3.17, "In21–O100": 3.06, "In21–O137": 3.33, "Zn37–O137": 4.11, "Zn40–O124": 2.72, "Zn49–O86": 4.28, "Zn59–O140": 3.02, "Zn64–O109": 2.87, "Hf164–O233": 2.86, "Hf182–O192": 2.92}}, {"eV_higher": 1.26, "net_spin_moment_mu_B": 0, "new_bonds_angstrom": {"Ga4–O86": 2.19, "Ga5–N264": 2.01, "In19–N264": 2.25, "Zn47–O110": 2.24, "Zn49–O109": 2.16, "Zn64–O97": 2.07, "O100–N264": 1.21}, "broken_bonds_angstrom": {"Ga3–O67": 2.65, "Ga4–O100": 3.5, "In21–O100": 3.41, "Zn24–O68": 2.49, "Zn37–O137": 3.18, "Zn40–O124": 3.03, "Zn64–O109": 2.99, "Hf182–O192": 2.86}}, {"eV_higher": 2.18, "net_spin_moment_mu_B": 0, "new_bonds_angstrom": {"Ga5–N264": 1.98, "Zn47–N264": 2.1, "Zn49–O109": 2.03, "Zn64–O97": 2.06, "O123–N264": 1.28}, "broken_bonds_angstrom": {"Ga3–O67": 2.92, "In15–O123": 4.1, "In21–O123": 3.3, "Zn64–O109": 2.99}}]}}, {"charge": "+2", "formation_energy_eV": {"HSE06": 1.2, "HISS": 0.01, "r²SCAN": 3.3}, "in_HSE06": {"net_spin_moment_mu_B": 1, "atoms": [{"atom": "N264", "bonds_angstrom": {"O100": 1.312, "Ga5": 1.926, "In19": 2.164}, "bond_angles_degrees": [114.2, 119.5, 124.4], "iao_charge": -0.31}, {"atom": "O100", "bonds_angstrom": {"N264": 1.312, "Zn47": 1.998, "In21": 2.2}, "bond_angles_degrees": [116.4, 117.8, 122.5], "iao_charge": -0.49, "iao_charge_in_the_clean_stack": -0.97}, {"atom": "Ga4", "bonds_angstrom": {"O132": 1.891, "O137": 1.935, "O79": 2.004, "O143": 2.014, "O106": 2.052, "O86": 2.081}, "iao_charge": 0.98, "iao_charge_in_the_clean_stack": 0.98}, {"atom": "In13", "bonds_angstrom": {"O121": 2.069, "O223": 2.113, "O128": 2.139, "O103": 2.162, "O73": 2.215}, "iao_charge": 1.11, "iao_charge_in_the_clean_stack": 1.08}, {"atom": "O208", "bonds_angstrom": {"Zn60": 1.974, "Zn49": 1.985, "Zn25": 2.082, "In19": 2.247}, "bond_angles_degrees": [84.7, 96.5, 96.6, 113.1, 113.2, 146.7], "iao_charge": -1.21, "iao_charge_in_the_clean_stack": -1.1}, {"atom": "In14", "bonds_angstrom": {"O92": 2.081, "O190": 2.105, "O143": 2.182, "O97": 2.187, "O111": 2.188, "O132": 2.317}, "iao_charge": 1.05, "iao_charge_in_the_clean_stack": 1.04}, {"atom": "O137", "bonds_angstrom": {"Ga4": 1.935, "Zn28": 2.099, "Zn59": 2.133, "In21": 2.148}, "bond_angles_degrees": [86.8, 88.2, 90.5, 103.0, 153.4, 158.8], "iao_charge": -1.05, "iao_charge_in_the_clean_stack": -1.09}, {"atom": "In15", "bonds_angstrom": {"O240": 2.046, "O123": 2.163, "O109": 2.182, "O83": 2.191, "O140": 2.216}, "iao_charge": 1.06, "iao_charge_in_the_clean_stack": 1.08}], "new_bonds_angstrom": {"Ga4–O86": 2.08, "Ga4–O137": 1.94, "Ga5–N264": 1.93, "In14–O111": 2.19, "In19–N264": 2.16, "In21–O86": 2.41, "In21–O137": 2.15, "Zn47–O79": 2.05, "Zn49–O140": 2.03, "Zn49–O208": 1.98, "Zn53–O240": 2.19, "Zn59–O122": 2.14, "Zn59–O137": 2.13, "O100–N264": 1.31}, "broken_bonds_angstrom": {"Ga4–O100": 3.39, "In13–O208": 2.74, "In14–O137": 3.6, "In15–O111": 2.77, "In19–O123": 2.76, "In21–O240": 3.87, "Zn37–O137": 5.11, "Zn49–O86": 4.24, "Zn59–O140": 2.96, "Hf150–O196": 2.9, "Hf164–O233": 2.99, "Hf182–O192": 2.96}, "largest_move_of_a_host_atom_angstrom": {"within 5 Å": 2.4, "beyond": 1.01}, "hirshfeld_spins": {"N264": 0.59, "O100": 0.26}, "hyperfine_couplings_MHz": [{"atom": "O100", "isotope": "O-17", "isotropic": -30.8, "principal_values": [-126.2, 15.5, 18.2]}, {"atom": "Ga5", "isotope": "Ga-69", "isotropic": -111.8, "principal_values": [-117.0, -113.1, -105.5]}, {"atom": "In19", "isotope": "In-115", "isotropic": -96.4, "principal_values": [-105.4, -97.8, -86.1]}, {"atom": "N264", "isotope": "N-14", "isotropic": 34.2, "principal_values": [-2.3, 0.4, 104.5]}], "localised_orbitals": [{"eV": -0.04, "spin": "down", "filling": 1.0, "share_on_the_near_atoms": 0.71, "largest_shares": {"N264": 0.24, "O100": 0.21, "Ga5": 0.04, "O208": 0.04}}, {"eV": 3.15, "spin": "down", "filling": 0.0, "share_on_the_near_atoms": 0.92, "largest_shares": {"N264": 0.51, "O100": 0.22}}], "included_correction_for_periodic_images_eV": 0.29, "near_atoms_angstrom": {"N264": [-0.04, -0.4, 0.03], "O100": [0.79, 0.12, 0.9], "Ga5": [0.46, -0.14, -1.8], "In19": [-1.52, -1.83, 0.7], "Zn49": [-2.62, 0.8, 0.56], "Zn47": [2.71, -0.4, 0.78], "O222": [-0.72, 1.08, -2.56], "O204": [2.24, 0.3, -1.77], "O208": [-2.76, -0.67, -0.77], "O123": [-1.79, 0.39, 2.31], "In21": [0.13, 0.95, 2.83], "O74": [-2.02, 2.49, -0.18], "O67": [2.52, -2.07, -0.36], "O73": [0.22, -1.56, -2.94], "O128": [-0.85, -3.19, -0.8], "O118": [-0.41, -2.62, 2.26], "O86": [0.84, 2.96, 1.72], "Zn60": [-2.77, 0.47, -2.37], "O79": [3.33, 1.53, 0.49], "Zn66": [1.18, -3.47, -0.6], "In13": [-1.77, -2.46, -2.59], "O137": [2.24, 1.04, 3.23], "Ga4": [2.83, 2.53, 2.15], "O223": [-2.45, -0.88, -3.81], "O140": [-4.32, 0.51, 1.63], "Zn25": [-4.5, -1.8, -0.55], "In15": [-3.35, 1.45, 3.38], "O109": [-3.09, 3.38, 2.41], "O103": [-3.75, -3.06, -1.95], "O106": [3.01, 4.23, 1.01], "Zn28": [1.95, 0.04, 5.06], "Zn59": [4.27, 0.4, 3.34], "O143": [2.5, 3.82, 3.66], "O132": [4.54, 2.33, 2.92], "O121": [-2.04, -4.03, -3.91], "O240": [-2.76, 1.48, 5.34], "O83": [-4.92, 0.18, 4.23], "In14": [4.27, 3.49, 4.91], "O111": [-4.57, 3.6, 4.61], "O92": [4.87, 1.89, 6.09], "O97": [4.12, -5.36, 4.53], "O190": [3.89, 4.19, 6.86]}}, "higher_forms_without_the_electronic_search": {"HSE06": [{"eV_higher": 0.22, "net_spin_moment_mu_B": 1, "new_bonds_angstrom": {"Ga4–O86": 2.04, "Ga4–O137": 2.05, "Ga5–N264": 1.91, "In14–O117": 2.12, "In15–O132": 2.36, "In19–N264": 2.16, "In22–O123": 2.39, "Zn28–O117": 2.27, "Zn32–O199": 2.1, "Zn47–O79": 2.08, "Zn49–O140": 2.01, "Zn49–O208": 2.03, "Zn53–O190": 2.25, "Zn59–O137": 1.97, "Zn64–O97": 1.98, "O100–N264": 1.32, "Hf181–O237": 2.47}, "broken_bonds_angstrom": {"Ga4–O100": 3.49, "In14–O97": 3.12, "In14–O132": 3.08, "In15–O123": 3.2, "In21–O100": 2.63, "Zn32–O92": 3.21, "Zn32–O117": 2.91, "Zn36–O190": 2.74, "Zn37–O137": 4.2, "Zn49–O86": 4.4, "Zn59–O140": 2.83, "Zn64–O109": 3.09, "O117–Hf182": 3.83, "Hf164–O233": 3.1, "Hf181–O251": 2.94}}], "r²SCAN": [{"eV_higher": 0.1, "net_spin_moment_mu_B": 1, "new_bonds_angstrom": {"Ga4–O86": 2.07, "Ga4–O137": 2.04, "Ga5–N264": 1.92, "In14–O117": 2.13, "In15–O132": 2.37, "In19–N264": 2.16, "In22–O123": 2.4, "Zn28–O117": 2.24, "Zn32–O199": 2.11, "Zn49–O140": 2.0, "Zn49–O208": 2.04, "Zn53–O190": 2.27, "Zn59–O137": 1.97, "Zn64–O97": 1.98, "O100–N264": 1.34, "Hf181–O237": 2.5}, "broken_bonds_angstrom": {"Ga4–O100": 3.46, "In14–O97": 3.11, "In14–O132": 3.07, "In15–O123": 3.2, "In21–O100": 2.55, "In21–O137": 3.31, "Zn32–O92": 3.21, "Zn32–O117": 2.92, "Zn36–O190": 2.73, "Zn37–O137": 4.18, "Zn49–O86": 4.38, "Zn59–O140": 2.82, "Zn64–O109": 3.12, "O117–Hf182": 3.84, "Hf164–O233": 3.1, "Hf181–O251": 2.9}}, {"eV_higher": 0.61, "net_spin_moment_mu_B": 1, "new_bonds_angstrom": {"Ga4–O86": 2.01, "Ga5–N264": 1.93, "In19–N264": 2.17, "In22–O123": 2.47, "Zn49–O140": 2.05, "Zn49–O208": 2.01, "Zn59–O137": 1.99, "Zn64–O97": 2.02, "O100–N264": 1.34}, "broken_bonds_angstrom": {"Ga4–O100": 3.54, "In13–O208": 2.67, "In14–O97": 2.78, "In15–O123": 2.93, "In21–O137": 3.29, "Zn37–O137": 4.22, "Zn49–O86": 4.4, "Zn59–O140": 2.82, "Zn64–O109": 2.88, "Hf164–O233": 2.88, "Hf182–O192": 2.9}}, {"eV_higher": 0.7, "net_spin_moment_mu_B": 1, "new_bonds_angstrom": {"Ga4–O86": 2.13, "Ga5–N264": 1.94, "In19–N264": 2.25, "Zn49–N264": 2.11, "Zn64–O97": 2.23, "O100–N264": 1.33}, "broken_bonds_angstrom": {"Ga4–O100": 3.44, "In21–O100": 3.27, "Zn24–O68": 2.54, "Zn37–O137": 3.11, "Zn40–O124": 2.98, "Hf182–O192": 2.84}}, {"eV_higher": 0.77, "net_spin_moment_mu_B": 1, "new_bonds_angstrom": {"Ga4–O86": 1.96, "Ga5–N264": 1.95, "In19–N264": 2.26, "Zn24–O78": 2.17, "Zn49–O208": 2.09, "Zn49–N264": 2.18, "Zn64–O97": 2.15, "O100–N264": 1.32}, "broken_bonds_angstrom": {"Ga4–O100": 3.48, "In13–O208": 2.82, "In21–O100": 2.81, "Zn24–O68": 2.68, "Zn37–O137": 3.41, "Zn40–O124": 2.89, "Zn49–O86": 3.63, "Hf150–O196": 2.85, "Hf182–O192": 2.9}}, {"eV_higher": 1.22, "net_spin_moment_mu_B": 1, "new_bonds_angstrom": {"Ga5–N264": 1.99, "Zn47–N264": 2.02, "Zn49–O109": 2.08, "Zn64–O97": 2.06, "O123–N264": 1.38}, "broken_bonds_angstrom": {"In15–O123": 3.93, "In21–O123": 3.07, "Zn64–O109": 3.07}}]}}, {"charge": "+1", "formation_energy_eV": {"HSE06": 3.19, "HISS": 2.54, "r²SCAN": 4.43}, "in_HSE06": {"net_spin_moment_mu_B": 0, "atoms": [{"atom": "N264", "bonds_angstrom": {"O100": 1.428, "Ga5": 1.885, "Zn49": 2.093, "In19": 2.13}, "bond_angles_degrees": [81.5, 111.8, 113.0, 113.0, 116.5, 117.9], "iao_charge": -0.68}, {"atom": "Ga4", "bonds_angstrom": {"O132": 1.895, "O137": 1.941, "O79": 1.986, "O143": 2.031, "O106": 2.051, "O86": 2.087}, "iao_charge": 0.98, "iao_charge_in_the_clean_stack": 0.98}, {"atom": "O100", "bonds_angstrom": {"N264": 1.428, "Zn47": 1.904, "In21": 2.104}, "bond_angles_degrees": [117.9, 118.2, 123.2], "iao_charge": -0.67, "iao_charge_in_the_clean_stack": -0.97}, {"atom": "In13", "bonds_angstrom": {"O121": 2.088, "O223": 2.122, "O128": 2.147, "O103": 2.156, "O73": 2.209}, "iao_charge": 1.1, "iao_charge_in_the_clean_stack": 1.08}, {"atom": "O208", "bonds_angstrom": {"Zn60": 1.949, "Zn25": 2.035, "Zn49": 2.091, "In19": 2.323}, "bond_angles_degrees": [77.1, 94.4, 97.5, 113.2, 124.6, 146.9], "iao_charge": -1.21, "iao_charge_in_the_clean_stack": -1.1}, {"atom": "In14", "bonds_angstrom": {"O92": 2.084, "O190": 2.107, "O143": 2.151, "O111": 2.17, "O97": 2.208, "O132": 2.328}, "iao_charge": 1.05, "iao_charge_in_the_clean_stack": 1.04}, {"atom": "O137", "bonds_angstrom": {"Ga4": 1.941, "Zn28": 2.055, "Zn59": 2.107, "In21": 2.174}, "bond_angles_degrees": [88.3, 89.4, 89.8, 101.5, 156.2, 156.4], "iao_charge": -1.06, "iao_charge_in_the_clean_stack": -1.09}, {"atom": "In15", "bonds_angstrom": {"O240": 2.075, "O123": 2.089, "O140": 2.174, "O109": 2.18, "O83": 2.207}, "iao_charge": 1.06, "iao_charge_in_the_clean_stack": 1.08}], "new_bonds_angstrom": {"Ga4–O86": 2.09, "Ga4–O137": 1.94, "Ga5–N264": 1.88, "In14–O111": 2.17, "In19–N264": 2.13, "In21–O86": 2.4, "In21–O137": 2.17, "Zn47–O79": 2.12, "Zn49–O208": 2.09, "Zn49–N264": 2.09, "Zn53–O240": 2.15, "Zn59–O122": 2.23, "Zn59–O137": 2.11, "O100–N264": 1.43}, "broken_bonds_angstrom": {"Ga4–O100": 3.39, "In13–O208": 2.63, "In14–O137": 3.53, "In15–O111": 2.84, "In19–O123": 2.99, "In21–O240": 3.89, "Zn37–O137": 5.08, "Zn49–O86": 3.88, "Zn59–O140": 2.88, "Hf150–O196": 2.91, "Hf164–O233": 2.99, "Hf182–O192": 2.93}, "largest_move_of_a_host_atom_angstrom": {"within 5 Å": 2.36, "beyond": 1.04}, "localised_orbitals": [{"eV": 0.27, "spin": "both", "filling": 1.0, "share_on_the_near_atoms": 0.83, "largest_shares": {"N264": 0.25, "O100": 0.22, "O208": 0.07, "O123": 0.06}}, {"eV": 0.92, "spin": "both", "filling": 1.0, "share_on_the_near_atoms": 0.94, "largest_shares": {"N264": 0.42, "O100": 0.29}}], "included_correction_for_periodic_images_eV": 0.06, "near_atoms_angstrom": {"N264": [-0.26, -0.22, 0.09], "O100": [0.76, 0.09, 1.03], "Ga5": [0.38, -0.14, -1.68], "Zn49": [-2.07, 0.76, 0.48], "In19": [-1.42, -1.92, 0.65], "Zn47": [2.57, -0.46, 0.83], "O204": [2.18, 0.27, -1.74], "O222": [-0.74, 1.08, -2.61], "O208": [-2.75, -0.72, -0.83], "In21": [0.17, 0.93, 2.87], "O123": [-1.78, 0.47, 2.41], "O74": [-1.97, 2.56, -0.21], "O73": [0.19, -1.54, -2.9], "O67": [2.52, -2.1, -0.37], "O128": [-0.84, -3.28, -0.85], "O118": [-0.38, -2.68, 2.27], "O86": [0.86, 2.95, 1.76], "O79": [3.33, 1.49, 0.51], "Zn60": [-2.81, 0.47, -2.38], "Zn66": [1.18, -3.51, -0.6], "In13": [-1.8, -2.45, -2.58], "O137": [2.3, 1.04, 3.3], "Ga4": [2.86, 2.5, 2.15], "O223": [-2.46, -0.87, -3.84], "O140": [-4.34, 0.42, 1.65], "Zn25": [-4.47, -1.79, -0.58], "In15": [-3.39, 1.44, 3.33], "O109": [-3.1, 3.39, 2.41], "O103": [-3.76, -3.09, -1.97], "O106": [3.02, 4.2, 1.01], "Zn59": [4.3, 0.37, 3.3], "Zn28": [1.99, 0.05, 5.07], "O143": [2.55, 3.83, 3.66], "O132": [4.58, 2.33, 2.92], "O121": [-2.04, -4.01, -3.94], "O240": [-2.79, 1.5, 5.31], "O83": [-4.92, 0.14, 4.25], "In14": [4.27, 3.49, 4.91], "O111": [-4.59, 3.65, 4.63], "O92": [4.87, 1.88, 6.09], "O97": [4.13, -5.34, 4.54], "O190": [3.9, 4.19, 6.87]}}, "higher_forms_without_the_electronic_search": {"r²SCAN": [{"eV_higher": 0.29, "net_spin_moment_mu_B": 0, "new_bonds_angstrom": {"Ga5–N264": 1.87, "In19–N264": 2.22, "Zn47–N264": 2.05, "Zn49–N264": 1.98}, "broken_bonds_angstrom": {"Ga3–O67": 2.86}}, {"eV_higher": 0.4, "net_spin_moment_mu_B": 0, "new_bonds_angstrom": {"Ga4–O86": 1.99, "Ga5–N264": 1.91, "In19–N264": 2.16, "Zn49–O208": 2.08, "Zn49–N264": 2.02, "Zn59–O122": 2.25, "O100–N264": 1.47}, "broken_bonds_angstrom": {"Ga4–O100": 3.5, "In13–O208": 2.63, "In21–O137": 3.39, "Zn49–O86": 3.78}}, {"eV_higher": 0.43, "net_spin_moment_mu_B": 0, "new_bonds_angstrom": {"Ga4–O86": 2.07, "Ga4–O137": 2.06, "Ga5–N264": 1.88, "In14–O117": 2.14, "In15–O132": 2.42, "In19–Zn49": 2.75, "In19–N264": 2.15, "In22–O123": 2.33, "Zn28–O117": 2.21, "Zn32–O199": 2.17, "Zn49–O140": 2.12, "Zn49–O208": 2.14, "Zn49–N264": 2.22, "Zn59–O137": 1.99, "Zn64–O97": 2.0, "O100–N264": 1.47, "Hf181–O237": 2.51}, "broken_bonds_angstrom": {"Ga4–O100": 3.43, "In14–O97": 3.13, "In14–O132": 3.05, "In15–O123": 3.18, "In21–O137": 2.93, "In21–O240": 3.06, "Zn32–O92": 3.11, "Zn32–O117": 2.87, "Zn36–O190": 2.66, "Zn37–O137": 4.21, "Zn49–O86": 4.11, "Zn59–O140": 2.97, "Zn64–O109": 3.08, "O117–Hf182": 3.84, "Hf164–O233": 3.09, "Hf181–O251": 2.88}}, {"eV_higher": 0.59, "net_spin_moment_mu_B": 0, "new_bonds_angstrom": {"Ga4–O86": 2.0, "Ga5–N264": 1.9, "In19–N264": 2.18, "Zn49–N264": 1.97, "Zn64–O97": 2.15, "O100–N264": 1.47}, "broken_bonds_angstrom": {"Ga4–O100": 3.4, "In21–O240": 3.3, "Zn37–O137": 4.11, "Zn40–O124": 2.42, "Zn49–O86": 3.09, "Zn64–O109": 2.7, "Hf150–O196": 2.88, "Hf182–O192": 2.86}}, {"eV_higher": 0.99, "net_spin_moment_mu_B": 0, "new_bonds_angstrom": {"Ga4–O86": 2.11, "Ga4–O137": 1.93, "Ga5–O100": 2.08, "Ga5–N264": 2.02, "In14–O111": 2.21, "In19–N264": 2.05, "In21–O86": 2.31, "Zn49–O140": 2.05, "Zn49–N264": 1.94, "Zn53–O240": 2.14, "Zn59–O122": 2.18, "Zn59–O137": 2.08, "O208–N264": 1.49}, "broken_bonds_angstrom": {"Ga4–O100": 3.8, "In14–O137": 3.57, "In19–O123": 3.0, "In19–O208": 2.83, "In21–O240": 4.13, "Zn37–O137": 5.13, "Zn49–O86": 3.94, "Zn59–O140": 3.01, "Hf150–O196": 2.94, "Hf164–O233": 2.99, "Hf182–O192": 2.98}}]}}, {"charge": "0", "formation_energy_eV": {"HSE06": 4.8, "HISS": 4.86, "r²SCAN": 4.63}, "in_HSE06": {"net_spin_moment_mu_B": 1, "atoms": [{"atom": "N264", "bonds_angstrom": {"Ga5": 1.864, "Zn49": 1.979, "In19": 2.197}, "bond_angles_degrees": [96.9, 121.0, 121.8], "iao_charge": -0.93}], "new_bonds_angstrom": {"Ga5–N264": 1.86, "In19–N264": 2.2, "Zn49–N264": 1.98}, "largest_move_of_a_host_atom_angstrom": {"within 5 Å": 0.24, "beyond": 0.09}, "hirshfeld_spins": {"N264": 0.68}, "hyperfine_couplings_MHz": [{"atom": "Ga5", "isotope": "Ga-69", "isotropic": -131.6, "principal_values": [-137.0, -135.3, -122.5]}, {"atom": "N264", "isotope": "N-14", "isotropic": 26.2, "principal_values": [-9.6, -8.9, 96.9]}, {"atom": "Zn47", "isotope": "Zn-67", "isotropic": -58.6, "principal_values": [-68.0, -56.3, -51.5]}, {"atom": "O67", "isotope": "O-17", "isotropic": -20.5, "principal_values": [-40.6, -10.5, -10.4]}], "localised_orbitals": [{"eV": 2.56, "spin": "down", "filling": 0.0, "share_on_the_near_atoms": 0.92, "largest_shares": {"N264": 0.56}}], "included_correction_for_periodic_images_eV": 0.0, "near_atoms_angstrom": {"N264": [0.0, 0.0, 0.0], "Ga5": [0.51, -0.01, -1.79], "Zn49": [-0.76, 1.62, 0.84], "In19": [-1.48, -1.42, 0.79], "Zn47": [2.0, -0.45, 1.23], "O123": [-1.57, 0.47, 2.27], "O208": [-2.67, -0.75, -0.89], "O67": [2.26, -1.93, 0.0], "O100": [1.55, 1.07, 2.32], "O222": [-0.65, 1.22, -2.66], "O204": [2.31, 0.39, -1.95], "O128": [-0.94, -3.03, -0.69], "O73": [0.19, -1.44, -2.91], "O74": [-2.01, 2.53, -0.4], "O118": [-0.26, -2.4, 2.22], "Zn66": [1.04, -3.29, -0.59], "O86": [0.24, 3.3, 1.23]}}, "change of HSE06's formation energy in a cell of twice the area, eV": 0.0}, {"charge": "−1", "formation_energy_eV": {"HSE06": 6.22, "HISS": 6.93, "r²SCAN": 5.36}, "in_HSE06": {"net_spin_moment_mu_B": 0, "atoms": [{"atom": "N264", "bonds_angstrom": {"Ga5": 1.845, "Zn49": 1.966, "Zn47": 1.987, "In19": 2.163}, "bond_angles_degrees": [93.9, 110.4, 110.5, 111.9, 112.3, 116.9], "iao_charge": -1.28}, {"atom": "Zn47", "bonds_angstrom": {"N264": 1.987, "O100": 2.054, "O124": 2.058}, "bond_angles_degrees": [90.3, 98.5, 161.9], "iao_charge": 1.47, "iao_charge_in_the_clean_stack": 1.5}, {"atom": "O67", "bonds_angstrom": {"Zn40": 1.946, "Zn66": 1.953, "Ga3": 2.063}, "bond_angles_degrees": [106.5, 109.3, 128.9], "iao_charge": -1.2, "iao_charge_in_the_clean_stack": -1.26}], "new_bonds_angstrom": {"Ga3–O67": 2.06, "Ga5–N264": 1.85, "In19–N264": 2.16, "Zn47–N264": 1.99, "Zn49–N264": 1.97, "Zn59–O122": 2.28}, "broken_bonds_angstrom": {"Zn47–O67": 2.4}, "largest_move_of_a_host_atom_angstrom": {"within 5 Å": 0.3, "beyond": 0.69}, "localised_orbitals": [{"eV": 0.45, "spin": "both", "filling": 1.0, "share_on_the_near_atoms": 0.85, "largest_shares": {"N264": 0.43, "Zn49": 0.1}}, {"eV": 0.72, "spin": "both", "filling": 1.0, "share_on_the_near_atoms": 0.82, "largest_shares": {"N264": 0.32, "O67": 0.11, "Zn47": 0.09, "O100": 0.09}}], "included_correction_for_periodic_images_eV": 0.07, "near_atoms_angstrom": {"N264": [0.2, -0.05, 0.15], "Ga5": [0.47, -0.05, -1.68], "Zn49": [-0.75, 1.56, 0.75], "In19": [-1.4, -1.39, 0.73], "Zn47": [1.93, -0.24, 1.1], "O123": [-1.66, 0.51, 2.25], "O208": [-2.67, -0.8, -0.91], "O222": [-0.68, 1.18, -2.62], "O204": [2.25, 0.38, -2.02], "O67": [2.52, -1.97, -0.45], "O73": [0.19, -1.46, -2.9], "O100": [1.63, 1.18, 2.56], "O128": [-0.88, -3.05, -0.72], "O74": [-2.04, 2.51, -0.41], "O118": [-0.27, -2.41, 2.22], "O86": [0.25, 3.29, 1.22], "Zn66": [1.12, -3.31, -0.68], "Ga3": [3.62, -0.99, -1.9], "O124": [3.48, -1.04, 2.19], "Zn40": [3.79, -2.58, 0.89]}}, "change of HSE06's formation energy in a cell of twice the area, eV": 0.0, "higher_forms_without_the_electronic_search": {"HSE06": [{"eV_higher": 0.14, "net_spin_moment_mu_B": 0, "new_bonds_angstrom": {"Ga5–O67": 1.93, "Ga5–N264": 1.83, "In18–O222": 2.3, "In19–N264": 2.18, "Zn40–O110": 2.2, "Zn47–N264": 1.97, "Zn49–N264": 1.96, "Zn59–O122": 2.15}, "broken_bonds_angstrom": {"Ga5–O222": 3.85, "Zn40–O138": 3.05, "Zn47–O67": 2.71}}], "r²SCAN": [{"eV_higher": 0.19, "net_spin_moment_mu_B": 0, "new_bonds_angstrom": {"Ga5–O67": 1.94, "Ga5–N264": 1.84, "In18–O222": 2.31, "In19–N264": 2.19, "Zn40–O110": 2.21, "Zn47–N264": 1.96, "Zn49–N264": 1.95, "Zn59–O122": 2.16}, "broken_bonds_angstrom": {"Ga3–O67": 2.62, "Ga5–O222": 3.81, "In21–O137": 2.84, "Zn40–O138": 3.0, "Zn47–O67": 2.7}}]}}], "agreement_of_the_functionals": {"formation_energies_of_one_sign": "4 of 7"}, "run_times": ["r²SCAN relaxation in our DFT code (263 atoms): 108 s on 16 vCPUs (AMD EPYC).", "search of the defect's forms with the learned potential PET-MAD, 2 runs (263 atoms): 221 to 330 s each on 16 vCPUs (AMD EPYC, Intel Xeon).", "r²SCAN single point with a search for lower states in our DFT code (263 atoms): 173 s on 32 vCPUs (AMD EPYC).", "r²SCAN rough single points on the proposed forms in our DFT code, 4 runs (263 atoms): 198 to 413 s each on 16 vCPUs (AMD EPYC, AMD EPYC 9755, Intel Xeon).", "r²SCAN relaxation in our DFT code, 59 runs (263 atoms): 16 to 49 s each on one H100.", "relaxations with a learned potential, and not DFT, 11 runs (263 atoms): 5 to 17 s each on one shared H100.", "r²SCAN single point with a search for lower states in our DFT code, 11 runs (263 atoms): 19 to 49 s each on one H100.", "HSE06 relaxation in our DFT code, 2 runs (263 to 526 atoms): 42 to 44 s each on one H200.", "HSE06 single point with a search for lower states in our DFT code (263 atoms): 1,211 s on 32 vCPUs (AMD EPYC).", "HSE06 relaxation in our DFT code, 19 runs (263 to 526 atoms): 24 to 261 s each on one H100.", "HSE06 single point with a search for lower states in our DFT code, 14 runs (263 atoms): 63 to 467 s each on one H100.", "HISS single point with a search for lower states in our DFT code, 7 runs (263 atoms): 83 to 268 s each on one H100.", "HISS single point with a search for lower states in our DFT code (263 atoms): 1,617 s on 32 vCPUs (AMD EPYC).", "TASK single point with a search for lower states in our DFT code, 7 runs (263 atoms): 19 to 45 s each on one H100.", "TASK single point with a search for lower states in our DFT code (263 atoms): 174 s on 32 vCPUs (AMD EPYC)."]}